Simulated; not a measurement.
{"formula": "C5H4ClNO3S", "space_group": "P2_1/c", "property": "relaxed structure and formation energy", "method": {"name": "r²SCAN+rVV10", "program": "dft", "known_error": "On molecular and organic crystals with hydrogen in our tests, none with a Hubbard U, it put 14 formation energies 0.1 eV per atom below their measured enthalpies, and made volumes 5% too small, on average. Its competing phases and elements may have used any of our builds. Put on one zero, their energies agreed within 0.13 meV per atom in nine of ten, but about one magnetic run in fifty ended in another state."}, "notes": ["The hull is built from a list of measured and predicted phases of these elements, in the same method. Most of those were relaxed by a learned potential and then loosely by DFT, which in a few left the potential's cell as it was.", "The formation energy leaves out zero-point energy, which matters with so much hydrogen, and in our tests those of compounds rich in N–H bonds lay 0.06 to 0.19 eV per atom below their measured enthalpies.", "The cohesive energy is relative to free atoms, and not to free molecules.", "An organic compound can lie far above the hull and still keep, since its bonds change only over high barriers.", "The groups are judged by their atoms' distances, and leave out bonds to metals.", "A label such as C1 counts that element's sites, in the structure's order.", "The formation energy is relative to graphite, H₂ molecules, O₂ molecules, N₂ molecules, orthorhombic S₈ and Cl₂ molecules.", "Our list of phases has no other structure of this formula, so none was compared.", "In a crystal of molecules, the gap in r²SCAN+rVV10 was typically 35 to 45% narrower than by G₀W₀ in our tests."], "structure": {"cell": {"a": 7.1, "b": 6.6, "c": 14.607, "beta": 111.37}, "sites": [["C", "4e", 0.0176, 0.2307, 0.4031], ["C", "4e", 0.0861, 0.7107, 0.1978], ["C", "4e", 0.0913, 0.7239, 0.0361], ["C", "4e", 0.297, 0.6919, 0.2361], ["C", "4e", 0.3952, 0.681, 0.1703], ["H", "4e", 0.0221, 0.7394, 0.9572], ["H", "4e", 0.1795, 0.247, 0.9332], ["H", "4e", 0.3658, 0.6843, 0.0244], ["H", "4e", 0.4434, 0.1614, 0.3067], ["O", "4e", 0.3473, 0.1662, 0.1294], ["O", "4e", 0.3731, 0.0168, 0.8942], ["O", "4e", 0.3945, 0.6491, 0.91], ["N", "4e", 0.2915, 0.6946, 0.0736], ["S", "4e", 0.4441, 0.6694, 0.3653], ["Cl", "4e", 0.0519, 0.2062, 0.2279]], "relaxed_in": "r²SCAN+rVV10", "before_relaxation": {"source": "a measured one from the Crystallography Open Database", "space_group": "P2_1/c", "cell": {"a": 7.143, "b": 6.842, "c": 14.602, "beta": 111.21}, "sites": [["C", "4e", 0.0159, 0.2373, 0.403], ["C", "4e", 0.087, 0.7158, 0.197], ["C", "4e", 0.0904, 0.7306, 0.0357], ["C", "4e", 0.2955, 0.6955, 0.2344], ["C", "4e", 0.391, 0.6862, 0.168], ["H", "4e", 0.0242, 0.7472, 0.9684], ["H", "4e", 0.1543, 0.2441, 0.928], ["H", "4e", 0.356, 0.682, 0.028], ["H", "4e", 0.4704, 0.1699, 0.3095], ["O", "4e", 0.3531, 0.1667, 0.1335], ["O", "4e", 0.3726, 0.0074, 0.8915], ["O", "4e", 0.3969, 0.6552, 0.9088], ["N", "4e", 0.2874, 0.7005, 0.0716], ["S", "4e", 0.4426, 0.6716, 0.3629], ["Cl", "4e", 0.0505, 0.2119, 0.2285]]}}, "values": {"formation_energy_eV_per_atom": -0.426, "energy_above_hull_meV_per_atom": 272, "cohesive_energy_eV_per_atom": 4.8, "band_gap_eV": 3.15, "gap_is_direct": false, "least_direct_gap_eV": 3.23, "density_g_per_cm3": 2.02, "volume_Å3_per_atom": 10.62, "magnetic_order": "none", "covalent_groups_of_non_metals_per_formula_unit": {"C5H4ClNO3S": 1}, "dimensions_of_bonding": 0, "is_polar": false, "nearest_neighbours_Å": {"H–N": 1.04, "C–H": 1.08, "C–C": 1.38, "O–S": 1.45, "C–Cl": 1.71}, "neighbours": {"C1": "1 H at 1.08 Å and 2 C at 1.38 and 1.39 Å (C–C–C 118°)", "C2": "2 C at 1.39 and 1.40 Å (121° apart) and 1 Cl at 1.71 Å", "C3 and C5": "1 H at 1.08 Å, 1 N at 1.34 Å and 1 C at 1.38 Å (N–C–C 120 to 121°)", "C4": "2 C at 1.38 and 1.40 Å (118° apart) and 1 S at 1.80 Å", "H1, H2 and H4": "1 C at 1.08 Å", "H3": "1 N at 1.04 Å, facing 1 O at 1.77 Å (N–H···O 158°)", "O1, O2 and O3": "1 S at 1.45 to 1.47 Å", "N": "1 H at 1.04 Å and 2 C at 1.34 Å (C–N–C 122°)", "S": "3 O (2 at 1.45 and 1 at 1.47 Å) and 1 C at 1.80 Å", "Cl": "1 C at 1.71 Å"}, "lowest_mixture_of_other_formulas": [{"formula": "NH4Cl", "space_group": "P-43m", "share_of_atoms": 0.4, "formation_energy_eV_per_atom": -0.706, "structure_is_from": "the Materials Project"}, {"formula": "CO2", "space_group": "Pa-3", "share_of_atoms": 0.3, "formation_energy_eV_per_atom": -1.384, "structure_is_from": "the Materials Project"}, {"formula": "C", "share_of_atoms": 0.233}, {"formula": "S", "share_of_atoms": 0.067}], "energy_above_that_mixture_meV_per_atom": 272}, "measured": ["Measured at an unlisted temperature: a = 7.143 Å, b = 6.842 Å, c = 14.602 Å and β = 111.21° (Mao et al., Acta Crystallographica E, 2006; COD 2208663). The relaxed volume is 4.2% smaller. In the measured cell, the relaxed fractional coordinates put every atom but H within 0.08 Å of its measured place, and every H within 0.20 Å. A measured place of H is often rough, above all where it was found with X-rays, which hardly see H and put it too near the atom that it is bonded to.", "Measured: volume 11.09 Å³/atom (293 K, diffraction)."], "notes_on_the_results": {"notes": ["DFT reaches this structure both by itself and after a learned potential has taken the relaxation's first steps. No distortion of lower symmetry was looked for, except any that an order of spins or orbitals brings, so the crystal may be unstable against one.", "The strongest bonds, judged by their lengths, form separate C₅H₄O₃NSCl groups, and the shortest contact between those is H–O at 1.77 Å. Between atoms other than H it is O–N at 2.76 Å.", "The relaxed crystal is itself among the listed phases, and the Materials Project or the COD lists a sample in its space group.", "No moments survive from a start with parallel spins.", "The band gap is indirect, from a point near k = (0, 0.28, 0) to the zone-boundary point k = (0.5, 0, 0). The least direct gap lies at the zone-boundary point k = (0.5, 0, 0). Here k is in the reciprocal axes of the conventional cell."]}, "run_times": {"relaxation_and_ground_state": ["The learned potential PET-MAD, first guess at the structure, which DFT may not use (60 atoms): 21 s on 4 vCPUs (Intel Xeon).", "r²SCAN+rVV10 single point, 2 runs (60 atoms, 18 k-points, spin-polarised): 15 s each on 16 vCPUs (AMD EPYC).", "r²SCAN+rVV10 relaxation, 4 runs (60 atoms): from 14 s (12 k-points, 8 steps) to 27 s (18 k-points, 12 steps) on 16 vCPUs (AMD EPYC), summing to 75 s.", "r²SCAN+rVV10 single point with band energies, 2 runs (60 atoms, 18 k-points): 16 s (bands at 25 k-points) and 41 s (bands at 58 k-points) on 16 vCPUs.", "Together these used 45 vCPU-minutes."]}}